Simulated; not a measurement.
{"formula": "Sc6FeGa2", "space_group": "P-62m", "property": "magnetic moments under pressure", "method": {"name": "r²SCAN, from cells of slightly less and more volume with the shape and atoms relaxed, at 0 K", "program": "dft", "known_error": "In our tests of r²SCAN on three strongly magnetic metals, the net moment's fall with pressure was within 12% of the measured one in two of them, but three times too small in YFe₂, and in 29 crystals whose d ln m/d ln V was 1 or more, another meta-GGA found no magnetic order in half, and typically differed by a factor of two in the rest."}, "notes": ["The remaining notes are on the crystal's structure and ground state.", "r²SCAN puts the magnetic metals Cr, Fe and Co too low in energy beside many of their compounds, so one that has been made can seem unstable, most of all where that element is among its competing phases.", "r²SCAN can give a metal moments that are too large, or that the real one lacks, and can choose the wrong order."], "structure": {"cell": {"a": 7.707, "c": 3.607}, "sites": [["Sc", "3f", 0.4027, 0, 0], ["Sc", "3g", 0.7542, 0, 0.5], ["Fe", "1a", 0, 0, 0], ["Ga", "2d", "1/3", "2/3", 0.5]], "relaxed_in": "r²SCAN", "starting_structure": "a calculated one from the Alexandria database"}, "values": {"log_moment_slope_with_log_volume": 0.94, "hydrostatic_bulk_modulus_GPa": 73.0}, "ground_state": {"method": "r²SCAN", "program": "dft", "energy_above_hull_meV_per_atom": 40, "magnetic_order": "ferrimagnetic"}, "notes_on_the_results": {"notes": ["With 2% less and more volume (steps of 0.02 in ln V), and the shape and atoms relaxed, in the same magnetic order, the pressure changes by +1.51 and −1.41 GPa, which is a bulk modulus of 73.0 GPa. Each 1% of volume changes a by 0.31% and c by 0.39%.", "The integral of the spin density's size, which is 0.64 μB per atom, changes by −1.91% when squeezed and by +1.85% when stretched, so d ln m/d ln V is 0.94. The net moment changes by +0.020 and −0.020 μB per formula unit."]}, "run_times": {"this_property": ["r²SCAN relaxation in a fixed cell, 5 runs (9 atoms, 686 k-points, spin-polarised): from 39 s (1 step) to 65 s (3 steps) on 16 vCPUs (Intel Xeon), summing to 4.4 min."]}}